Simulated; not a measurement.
{"formula": "Ag2PdF5", "space_group": "C2/c", "property": "altermagnetism and spin splitting", "method": {"name": "r²SCAN", "program": "dft", "known_error": "Its classing of a given order agreed with a second analysis for all 137 antiferromagnets in our tests, and r²SCAN overstated the largest splitting by 40% in the one metal that we set against photoemission (Yang et al., arXiv:2405.12575)."}, "notes": ["These values belong to the calculated collinear order, which may well not be the real one, and another order would have others.", "In the calculated order, spins are opposed in all of the Pd–Pd pairs at 4.12 Å and in none at 5.51 Å. The real crystal's pattern can be another.", "A mean splitting is over a k-mesh with points where symmetry allows no splitting, which in our tests made it typically 5% too low, and can hide most of a small one.", "The remaining notes are on the crystal's structure and ground state.", "r²SCAN can choose the wrong magnetic order, or give one to a crystal that really has none."], "caution": "Some of these results are doubtful; see the notes after them.", "values": {"is_altermagnet": true, "largest_spin_moment_within_a_sphere_μB": 0.52, "wave_type": "d", "mean_splitting_in_the_top_1_eV_of_filled_states_eV": 0.007, "mean_splitting_in_the_bottom_1_eV_of_empty_states_eV": 0.009, "largest_splitting_in_those_filled_states_eV": 0.046, "is_clearly_below_other_sorts_of_order": false, "best_other_order_less_best_altermagnet_meV_per_magnetic_atom": -0.1}, "structure": {"cell": {"a": 10.949, "b": 5.51, "c": 8.239, "beta": 112.91}, "sites": [["Ag", "8f", 0.1464, 0.4764, 0.3236], ["Pd", "4a", 0, 0, 0], ["F", "4e", 0, 0.1034, 0.25], ["F", "8f", 0.1353, 0.2506, 0.041], ["F", "8f", 0.1431, 0.2419, 0.5992]], "relaxed_in": "r²SCAN", "starting_structure": "a calculated one from the Alexandria database"}, "ground_state": {"method": "r²SCAN", "program": "dft", "energy_above_hull_meV_per_atom": 0, "magnetic_order": "antiferromagnetic"}, "notes_on_the_results": {"notes": ["It is an altermagnet, of d-wave type. No translation or inversion takes one spin's atoms to the other's, but a twofold rotation does. So the two spins' bands are split, with a sign that changes across two surfaces through Γ. Of the orders that were searched, the best that isn't an altermagnet lies within 0.5 meV per Pd of it, which is too close to rank. That compares the best order of each sort on the structure and k-points of the search's rougher runs, and so leaves out what each gains by relaxing. An order that alternates from cell to cell is no altermagnet. For each of the 5 distinct ways to double the cell, the one that is most like this order was also run, with no atom moved from this order's own relaxed structure. The lowest of those, which alternates across the (110) planes, lies within 0.5 meV per Pd of it, which is too close to rank. The energy that is given for the best other order counts the lowest of the doubled cells too.", "The splittings leave out spin–orbit coupling, and are between each band and the same band of the other spin at its k-point. The largest splitting found in the top 1 eV of the filled states is 0.046 eV, between −0.88 and −0.83 eV from the valence top, at a point near k = (0.4, 0.17, −0.2). Bands are paired in order of energy, which understates a splitting where they cross. Here k is in the reciprocal axes of the conventional cell.", "The remaining notes are on the crystal's structure and ground state.", "Without a U, the gap in r²SCAN of a compound with moments on an open d shell can be several times too narrow."]}, "run_times": {"this_property": ["r²SCAN single point, 6 runs (spin-polarised): from 16 s (16 atoms, 96 k-points) to 57 s (32 atoms, 48 k-points) on 16 vCPUs (AMD EPYC), summing to 3.8 min."]}}